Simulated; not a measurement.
{"formula": "Al2VBr8", "space_group": "C2/m", "property": "altermagnetism and spin splitting", "method": {"name": "r²SCAN+U+rVV10 (U = 1 eV on V)", "program": "dft", "known_error": "Its classing of a given order agreed with a second analysis for all 137 antiferromagnets in our tests, so it is as sure as the calculated order and structure."}, "notes": ["The remaining notes are on the crystal's structure and ground state.", "In our tests on five chlorides and bromides, the gap in r²SCAN with a U was up to 1.5 eV too narrow.", "r²SCAN+U+rVV10 can choose the wrong magnetic order, or give one to a crystal that really has none."], "caution": "The crystal's structure or ground state is in some doubt; see the notes after the results.", "structure": {"cell": {"a": 13.254, "b": 8.034, "c": 6.258, "beta": 93.37}, "sites": [["Al", "4i", 0.1754, 0, 0.6249], ["V", "2a", 0, 0, 0], ["Br", "4i", 0.1708, 0, 0.252], ["Br", "4i", 0.3406, 0, 0.7366], ["Br", "8j", 0.0857, 0.2244, 0.7585]], "relaxed_in": "r²SCAN+U+rVV10 (U = 1 eV on V)", "starting_structure": "a calculated one from the Open Quantum Materials Database"}, "values": {"is_altermagnet": false, "largest_spin_moment_within_a_sphere_μB": 2.59}, "ground_state": {"method": "r²SCAN+U+rVV10", "program": "dft", "energy_above_hull_meV_per_atom": 7, "magnetic_order": "antiferromagnetic"}, "notes_on_the_results": {"notes": ["In the calculated order, spins are opposed in all of the V–V pairs at 6.26 Å and in all at 7.75 Å. The real crystal's pattern can be another.", "It isn't an altermagnet, since a translation takes one spin's atoms to the other's, which makes the two spins' bands the same at every k-point. None of the orders that were searched is one.", "The remaining notes are on the crystal's structure and ground state.", "The crystal's relaxation moved far from the starting structure.", "The crystal lies 7 meV per atom above another structure of this formula, one built by analogy with a form of Al₂VCl₈, in space group C2/c."]}}